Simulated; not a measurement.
{"series": "Loss of a proton from Ru(II) with 1 × oxalate, at a net charge of q", "what_changes": "the net charge q, by protons", "about": "These values are gathered from the members' own records, and the series may have further members that aren't given here. A pair of members is compared in the methods that have both. The methods disagree on it if two put it in opposite orders, each by more than any stated margin, and it's otherwise too close to tell if one is within that margin. Signs are counted likewise. A percentage is null where the mean size is within the margin. Agreement between methods doesn't show that they're right.", "quantities": [{"quantity": "pKa, with 12 outer waters", "methods_and_checks": ["Single points in def2-TZVPD and SMD water, with any CCSD(T) in a local approximation (DLPNO) and near its basis limit, on B3LYP-D4's structures and vibrations of the lowest forms that a learned potential proposed, at 25 °C. Any CCSD(T) has ωB97M-V's outer waters. All methods share their arrangements, which scatter by about 6 kJ/mol a solute, so small differences between members may be chance. Against 183 pKa values of complexes and oxoacids that were measured, or follow from measured constants, ωB97M-V's values with 12 outer waters were 1.6 powers of ten off on average (26% of their mean size), with a mean error of −0.3. The other methods' average misses were: PBE0-D3(BJ) 2.2, r²SCAN-D4 2.6, CCSD(T) 2.1 (on 81). Between like-charged cases that differ only in the ion or the ligand, the 1548 changes were off by 55% of their measured mean size, and 90% of the 1221 of a power of ten or more had the right sign. Within one oxidation state, the 563 changes were off by 80% of their measured mean size, and 85% of the 362 of a power of ten or more had the right sign. The check of ωB97M-V, whose marks were 2 powers of ten, 50% and 85%, was missed. "], "members": [{"member": "q = +1", "note": "[Ru(C₂HO₄)(H₂O)₅]⁺ ⇌ [Ru(C₂O₄)(H₂O)₄] + H₂O + H⁺.", "ωB97M-V": 0.9, "PBE0-D3(BJ)": 0.1, "r²SCAN-D4": 0.4, "CCSD(T)": 0.6}, {"member": "q = 0", "note": "[Ru(C₂O₄)(H₂O)₄] ⇌ [Ru(C₂O₄)(OH)(H₂O)₃]⁻ + H⁺.", "ωB97M-V": 9.4, "PBE0-D3(BJ)": 8.4, "r²SCAN-D4": 6.8, "CCSD(T)": 10.3}], "agreement": {"margin": 0.5, "all methods": {"on_each_member's_sign": {"agree": 1, "disagree": 0, "too_close_to_tell": 1}, "on_each_pair's_order": {"agree": 1, "disagree": 0}}, "PBE0-D3(BJ) against ωB97M-V": {"on_each_member's_sign": {"agree": 1, "disagree": 0, "too_close_to_tell": 1}, "on_each_pair's_order": {"agree": 1, "disagree": 0}, "mean_difference": -0.9, "mean_absolute_difference_as_percent_of_the_mean_size": 17.5, "mean_absolute_difference_in_changes_between_members_as_percent_of_their_mean_size": 2.4}, "r²SCAN-D4 against ωB97M-V": {"on_each_member's_sign": {"agree": 1, "disagree": 0, "too_close_to_tell": 1}, "on_each_pair's_order": {"agree": 1, "disagree": 0}, "mean_difference": -1.55, "mean_absolute_difference_as_percent_of_the_mean_size": 30.1, "mean_absolute_difference_in_changes_between_members_as_percent_of_their_mean_size": 24.7}, "CCSD(T) against ωB97M-V": {"on_each_member's_sign": {"agree": 2, "disagree": 0}, "on_each_pair's_order": {"agree": 1, "disagree": 0}, "mean_difference": 0.3, "mean_absolute_difference_as_percent_of_the_mean_size": 11.7, "mean_absolute_difference_in_changes_between_members_as_percent_of_their_mean_size": 14.1}}}, {"quantity": "pKa, with no outer waters", "methods_and_checks": ["Single points in def2-TZVPD and SMD water, with any CCSD(T) in a local approximation (DLPNO) and near its basis limit, on B3LYP-D4's structures and vibrations of the lowest forms that a learned potential proposed, at 25 °C. Each species' form was chosen by ωB97M-V, allowing for outer waters, and so needn't be its lowest without them, or in another method. Against 184 pKa values of complexes and oxoacids that were measured, or follow from measured constants, ωB97M-V's values with no outer waters were 3.7 powers of ten off on average (61% of their mean size), with a mean error of −1.6. The other methods' average misses were: PBE0-D3(BJ) 3.7, r²SCAN-D4 3.6, LC-ωPBE-D3(BJ) 3.8, CCSD(T) 4.3 (on 98). Between like-charged cases that differ only in the ion or the ligand, the 1583 changes were off by 91% of their measured mean size, and 87% of the 1256 of a power of ten or more had the right sign. Within one oxidation state, the 564 changes were off by 118% of their measured mean size, and 85% of the 363 of a power of ten or more had the right sign. The check of ωB97M-V, whose marks were 2 powers of ten, 50% and 85%, was missed. "], "members": [{"member": "q = +1", "note": "[Ru(C₂HO₄)(H₂O)₅]⁺ ⇌ [Ru(C₂O₄)(H₂O)₄] + H₂O + H⁺.", "ωB97M-V": -3.0, "PBE0-D3(BJ)": 0.0, "r²SCAN-D4": -0.6, "LC-ωPBE-D3(BJ)": -0.8, "CCSD(T)": -1.6}, {"member": "q = 0", "note": "[Ru(C₂O₄)(H₂O)₄] ⇌ [Ru(C₂O₄)(OH)(H₂O)₃]⁻ + H⁺.", "ωB97M-V": 11.3, "PBE0-D3(BJ)": 13.6, "r²SCAN-D4": 11.6, "LC-ωPBE-D3(BJ)": 14.3, "CCSD(T)": 13.8}], "agreement": {"margin": 0.5, "all methods": {"on_each_member's_sign": {"agree": 1, "disagree": 0, "too_close_to_tell": 1}, "on_each_pair's_order": {"agree": 1, "disagree": 0}}, "PBE0-D3(BJ) against ωB97M-V": {"on_each_member's_sign": {"agree": 1, "disagree": 0, "too_close_to_tell": 1}, "on_each_pair's_order": {"agree": 1, "disagree": 0}, "mean_difference": 2.65, "mean_absolute_difference_as_percent_of_the_mean_size": 37.1, "mean_absolute_difference_in_changes_between_members_as_percent_of_their_mean_size": 4.9}, "r²SCAN-D4 against ωB97M-V": {"on_each_member's_sign": {"agree": 2, "disagree": 0}, "on_each_pair's_order": {"agree": 1, "disagree": 0}, "mean_difference": 1.35, "mean_absolute_difference_as_percent_of_the_mean_size": 18.9, "mean_absolute_difference_in_changes_between_members_as_percent_of_their_mean_size": 14.7}, "LC-ωPBE-D3(BJ) against ωB97M-V": {"on_each_member's_sign": {"agree": 2, "disagree": 0}, "on_each_pair's_order": {"agree": 1, "disagree": 0}, "mean_difference": 2.6, "mean_absolute_difference_as_percent_of_the_mean_size": 36.4, "mean_absolute_difference_in_changes_between_members_as_percent_of_their_mean_size": 5.6}, "CCSD(T) against ωB97M-V": {"on_each_member's_sign": {"agree": 2, "disagree": 0}, "on_each_pair's_order": {"agree": 1, "disagree": 0}, "mean_difference": 1.95, "mean_absolute_difference_as_percent_of_the_mean_size": 27.3, "mean_absolute_difference_in_changes_between_members_as_percent_of_their_mean_size": 7.7}}}]}